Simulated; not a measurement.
{"material": "KNbO₃/Ca₀.₅Pb₀.₅ZrO₃ on SrZr₀.₇₅Sn₀.₂₅O₃(001)", "family": "junctions of perovskite oxides", "design": {"substrate": "SrZr0.75Sn0.25O3", "face": "001", "first": "KNbO3", "second": "Ca0.5Pb0.5ZrO3"}, "junction": "KNbO₃/Ca₀.₅Pb₀.₅ZrO₃ on SrZr₀.₇₅Sn₀.₂₅O₃(001)", "structure": "perovskite", "substrate": "SrZr₀.₇₅Sn₀.₂₅O₃", "face": "(001)", "method": {"program": "dft", "version": "0.2.0 for most permittivities and relaxations of superlattices", "settings": "PAW at 520 eV. Each layer is relaxed in r²SCAN as a strained bulk crystal. Its band edges are those of a dielectric-dependent hybrid, which is PBE0 with its share of exact exchange set once to the inverse of the layer's electronic permittivity in r²SCAN. r²SCAN adds the shifts from a finer k-mesh and from spin–orbit coupling. The potentials at the atoms of an r²SCAN superlattice line up the two layers, whose middles are held while the interfaces relax, and the barriers are the mean of its two interfaces'."}, "check_against_measurements": {"summary": "The barrier for holes was compared with five measured junctions (Schafranek et al., 2011; Treske et al., 2015; Baniecki et al., 2017; Kim et al., 2019; Hoffmann et al., 2026), which are too few for a verdict. Two of the five are photoemission values that their authors think 0.3 and 0.4 eV too small, and two more junctions were left out since laboratories disagree. Its mean error was 0.58 eV in a value, more than the measured values' mean size of 0.34 eV, and 0.43 eV in a change between two junctions, which beats predicting no change (0.73 eV) only through one of the five. Two barriers calculated as 1.1 eV were measured as 0.16 and 0.30 eV, and one calculated as −0.54 eV as 0.15 eV. HSE06, which hadn't been chosen beforehand, did better on the same five, with 0.37 eV in a value and 0.16 eV in a change. The barrier for electrons did worse than predicting no change, with a mean error of 1.2 eV on six junctions, whose values were derived from valence offsets and gaps, or from tunnelling fits that their authors call underestimates (Kim et al., 2017 and 2019; Cho et al., 2021). Alloys and the gaps are unchecked.", "properties": {"barrier for holes": {"bar": "missed, with too few cases, an error in a change of 0.43 eV, against a bar of 0.35 and 0.73 for predicting no change, and an error in a value of 0.58 eV, against a bar of 0.17", "least_change_taken_as_resolved": "0.75 eV"}}, "failed": {"barrier for electrons": "an error in a change of 0.83 eV, against a bar of 0.13 and 0.27 for predicting no change"}}, "warnings": "An alloy is one small ordered cell, the interfaces are undoped, and the atoms don't vibrate. Whether a layer could be grown, or would relax its strain, separate or take another structure, is untested. Each bulk layer keeps a centre of inversion, so a ferroelectric is calculated unpolarised. The superlattice's free planes can polarise. In five junctions with a titanate, barring their moves in the plane changed the r²SCAN line-up by up to 0.05 eV. Relaxed in the DFT code's r²SCAN, eleven alloys' lattice constants lay from 0.1% below to 0.8% above the interpolated ones, so an alloy's strains can be out by that much. Two B cations in equal amounts are in rock-salt order, whose gap may be far from a random alloy's. The layers share an AO plane at one interface and a BO₂ plane at the other, and the barriers are the mean of the two. Those planes leave no charge even where the cations' valences differ, so any electron gas is left out.", "definitions": "The barrier for electrons is the second layer's conduction edge less the first's, and that for holes is the first's valence edge less the second's. Of the four methods, the last is the result, and the only one that the check against measurements speaks of. The substrate only sets the lattice in the plane. Strain is positive under tension, against a lattice that in an alloy is interpolated linearly between calculated ones.", "barriers_from_the_first_layer_into_the_second_eV": {"r²SCAN": {"electrons": 2.101, "holes": -0.547}, "HSE06": {"electrons": 2.24, "holes": -0.801}, "dielectric-dependent hybrid": {"electrons": 2.269, "holes": -0.589}, "that hybrid with spin–orbit coupling": {"electrons": 2.243, "holes": -0.595}}, "calculated_alignment": "staggered (type II)", "layers": [{"material": "KNbO₃", "is_an_ordered_model_of_an_alloy": false, "strains_along_the_cell_vectors_in_the_plane_percent": [2.44, 2.44], "principal_strains_in_the_plane_percent": [2.44, 2.44], "strain_along_the_growth_percent": -0.87, "mean_bonds_A": {"Nb–O": 2.025}, "mean_B_O_B_angles_degrees": {"in the plane": 180.0, "across the plane": 180.0}, "electronic_permittivity_r2scan": 5.88, "share_of_exact_exchange": 0.17, "orbitals_of_the_edges_r2scan": {"valence": {"O 2p": 1.0}, "conduction": {"Nb 4d": 1.0}}, "gap_eV": {"r²SCAN": 1.794, "HSE06": 2.657, "dielectric-dependent hybrid": 2.739, "that hybrid with spin–orbit coupling": 2.705}, "structure_before_relaxing_A": {"symbols": ["O", "O", "O", "O", "O", "O", "O", "O", "O", "O", "O", "O", "Nb", "Nb", "Nb", "Nb", "K", "K", "K", "K"], "cell": [[5.79, 0.0, 0.0], [0.0, 5.79, 0.0], [0.0, 0.0, 7.877159]], "positions": [[1.30275, 1.59225, -0.196957], [4.19775, 1.30275, 0.196957], [1.59225, 4.48725, -0.196957], [4.48725, 4.19775, 0.196957], [0.289459, 0.0, 1.96929], [2.605541, 2.895, 1.96929], [1.30275, 1.59225, 4.135537], [4.19775, 1.30275, 3.741623], [1.59225, 4.48725, 4.135537], [4.48725, 4.19775, 3.741623], [-0.289459, 0.0, 5.907869], [3.184459, 2.895, 5.907869], [0.0, 0.0, 0.0], [2.895, 2.895, 0.0], [0.0, 0.0, 3.93858], [2.895, 2.895, 3.93858], [2.895, 0.0, 1.96929], [0.0, 2.895, 1.96929], [2.895, 0.0, 5.907869], [0.0, 2.895, 5.907869]]}, "structure_after_relaxing_A": {"symbols": ["O", "O", "O", "O", "O", "O", "O", "O", "O", "O", "O", "O", "Nb", "Nb", "Nb", "Nb", "K", "K", "K", "K"], "cell": [[5.79, 0.0, 0.0], [0.0, 5.79, 0.0], [0.0, 0.0, 7.922777]], "positions": [[1.447514, 1.447486, 7.922766], [4.342514, 1.447514, 1.1e-05], [1.447486, 4.342486, 7.922766], [4.342486, 4.342514, 1.1e-05], [9e-06, 3e-06, 1.980694], [2.894991, 2.895003, 1.980694], [1.447514, 1.447486, 3.9614], [4.342514, 1.447514, 3.961377], [1.447486, 4.342486, 3.9614], [4.342486, 4.342514, 3.961377], [5.789991, -3e-06, 5.942083], [2.895009, 2.894997, 5.942083], [0.0, -0.0, 0.0], [2.895, 2.895, 0.0], [0.0, -0.0, 3.961389], [2.895, 2.895, 3.961389], [2.894994, 1.4e-05, 1.980694], [6e-06, 2.895014, 1.980694], [2.895006, -1.4e-05, 5.942083], [-6e-06, 2.894986, 5.942083]]}}, {"material": "Ca₀.₅Pb₀.₅ZrO₃", "is_an_ordered_model_of_an_alloy": true, "strains_along_the_cell_vectors_in_the_plane_percent": [0.56, 0.56], "principal_strains_in_the_plane_percent": [0.56, 0.56], "strain_along_the_growth_percent": -0.38, "mean_bonds_A": {"Zr–O": 2.108}, "mean_B_O_B_angles_degrees": {"in the plane": 151.9, "across the plane": 149.6}, "electronic_permittivity_r2scan": 5.03, "share_of_exact_exchange": 0.199, "orbitals_of_the_edges_r2scan": {"valence": {"O 2p": 0.751, "Pb 6s": 0.239, "Pb 6p": 0.006}, "conduction": {"O 2s": 0.005, "O 2p": 0.012, "Zr 4d": 0.941, "Pb 6p": 0.037}}, "gap_eV": {"r²SCAN": 3.348, "HSE06": 4.097, "dielectric-dependent hybrid": 4.419, "that hybrid with spin–orbit coupling": 4.353}, "structure_before_relaxing_A": {"symbols": ["O", "O", "O", "O", "O", "O", "O", "O", "O", "O", "O", "O", "Zr", "Zr", "Zr", "Zr", "Ca", "Pb", "Ca", "Pb"], "cell": [[5.79, 0.0, 0.0], [0.0, 5.79, 0.0], [0.0, 0.0, 8.116964]], "positions": [[1.30275, 1.59225, -0.2029], [4.19775, 1.30275, 0.2029], [1.59225, 4.48725, -0.2029], [4.48725, 4.19775, 0.2029], [0.289534, 0.0, 2.029241], [2.605466, 2.895, 2.029241], [1.30275, 1.59225, 4.261382], [4.19775, 1.30275, 3.855582], [1.59225, 4.48725, 4.261382], [4.48725, 4.19775, 3.855582], [-0.289534, 0.0, 6.087723], [3.184534, 2.895, 6.087723], [0.0, 0.0, 0.0], [2.895, 2.895, 0.0], [0.0, 0.0, 4.058482], [2.895, 2.895, 4.058482], [2.895, 0.0, 2.029241], [0.0, 2.895, 2.029241], [2.895, 0.0, 6.087723], [0.0, 2.895, 6.087723]]}, "structure_after_relaxing_A": {"symbols": ["O", "O", "O", "O", "O", "O", "O", "O", "O", "O", "O", "O", "Zr", "Zr", "Zr", "Zr", "Ca", "Pb", "Ca", "Pb"], "cell": [[5.79, 0.0, 0.0], [0.0, 5.79, 0.0], [0.0, 0.0, 8.113366]], "positions": [[1.249757, 1.644238, 7.743069], [4.077831, 1.187567, 0.422619], [1.712169, 4.602433, 7.690748], [4.540243, 4.145762, 0.370297], [0.58068, 0.018772, 2.028342], [2.43808, 3.144284, 2.028342], [1.249757, 1.644238, 4.42698], [4.077831, 1.187567, 3.634065], [1.712169, 4.602433, 4.479302], [4.540243, 4.145762, 3.686386], [5.20932, -0.018772, 6.085025], [3.35192, 2.645716, 6.085025], [-0.0, 0.0, -0.0], [2.895, 2.895, -0.0], [-0.0, 0.0, 4.056683], [2.895, 2.895, 4.056683], [2.947974, -0.228955, 2.028342], [-0.074853, 2.770035, 2.028342], [2.842026, 0.228955, 6.085025], [0.074853, 3.019965, 6.085025]]}}], "superlattice": {"thicknesses_A": {"Ca₀.₅Pb₀.₅ZrO₃": 22.3, "KNbO₃": 25.7}, "atoms_held": [1, 3, 6, 8, 11, 14, 17, 20, 23, 26, 29, 31, 34, 36, 39, 42, 45, 48, 51, 53, 56, 59, 63, 66, 70, 73, 76, 79, 82, 85, 89, 92, 95, 98, 102, 105, 108, 111, 115, 118], "structure_before_relaxing_A": {"symbols": ["O", "O", "O", "O", "O", "O", "O", "O", "O", "O", "O", "O", "O", "O", "O", "O", "O", "O", "O", "O", "O", "O", "O", "O", "O", "O", "O", "O", "O", "O", "O", "O", "O", "Zr", "Zr", "Zr", "Zr", "Zr", "Zr", "Zr", "Zr", "Zr", "Zr", "Zr", "Ca", "Ca", "Ca", "Pb", "Pb", "Pb", "Ca", "Ca", "Pb", "Pb", "Pb", "O", "O", "O", "O", "O", "O", "O", "O", "O", "O", "O", "O", "O", "O", "O", "O", "O", "O", "O", "O", "O", "O", "O", "O", "O", "O", "O", "O", "O", "O", "O", "O", "O", "O", "O", "O", "O", "O", "O", "Nb", "Nb", "Nb", "Nb", "Nb", "Nb", "Nb", "Nb", "Nb", "Nb", "Nb", "Nb", "Nb", "K", "K", "K", "K", "K", "K", "K", "K", "K", "K", "K", "K", "K"], "cell": [[5.79, 0.0, 0.0], [0.0, 5.79, 0.0], [0.0, 0.0, 48.060782]], "positions": [[1.249757, 1.644238, 47.690484], [1.249757, 1.644238, 7.743069], [1.249757, 1.644238, 15.856435], [4.077831, 1.187567, 8.535985], [4.077831, 1.187567, 16.649351], [1.712169, 4.602433, 47.638163], [1.712169, 4.602433, 7.690748], [1.712169, 4.602433, 15.804114], [4.540243, 4.145762, 8.483663], [4.540243, 4.145762, 16.597029], [0.58068, 0.018772, 2.028342], [0.58068, 0.018772, 10.141708], [0.58068, 0.018772, 18.255074], [2.43808, 3.144284, 2.028342], [2.43808, 3.144284, 10.141708], [2.43808, 3.144284, 18.255074], [1.249757, 1.644238, 4.42698], [1.249757, 1.644238, 12.540346], [1.249757, 1.644238, 20.653712], [4.077831, 1.187567, 3.634065], [4.077831, 1.187567, 11.747431], [4.077831, 1.187567, 19.860797], [1.712169, 4.602433, 4.479302], [1.712169, 4.602433, 12.592668], [1.712169, 4.602433, 20.706034], [4.540243, 4.145762, 3.686386], [4.540243, 4.145762, 11.799752], [4.540243, 4.145762, 19.913118], [5.20932, 5.771228, 6.085025], [5.20932, 5.771228, 14.198391], [3.35192, 2.645716, 6.085025], [3.35192, 2.645716, 14.198391], [3.35192, 2.645716, 22.311757], [0.0, 0.0, -0.0], [0.0, 0.0, 8.113366], [0.0, 0.0, 16.226732], [2.895, 2.895, 8.113366], [2.895, 2.895, 16.226732], [0.0, 0.0, 4.056683], [0.0, 0.0, 12.170049], [0.0, 0.0, 20.283415], [2.895, 2.895, 4.056683], [2.895, 2.895, 12.170049], [2.895, 2.895, 20.283415], [2.947974, 5.561045, 2.028342], [2.947974, 5.561045, 10.141708], [2.947974, 5.561045, 18.255074], [5.715147, 2.770035, 2.028342], [5.715147, 2.770035, 10.141708], [5.715147, 2.770035, 18.255074], [2.842026, 0.228955, 6.085025], [2.842026, 0.228955, 14.198391], [0.074853, 3.019965, 6.085025], [0.074853, 3.019965, 14.198391], [0.074853, 3.019965, 22.311757], [1.447514, 1.447486, 24.29244], [1.447514, 1.447486, 32.215217], [1.447514, 1.447486, 40.137994], [4.342514, 1.447514, 24.292462], [4.342514, 1.447514, 32.215239], [4.342514, 1.447514, 40.138016], [4.342514, 1.447514, 1.1e-05], [1.447486, 4.342486, 24.29244], [1.447486, 4.342486, 32.215217], [1.447486, 4.342486, 40.137994], [4.342486, 4.342514, 24.292462], [4.342486, 4.342514, 32.215239], [4.342486, 4.342514, 40.138016], [4.342486, 4.342514, 1.1e-05], [9e-06, 3e-06, 26.273145], [9e-06, 3e-06, 34.195922], [9e-06, 3e-06, 42.118699], [2.894991, 2.895003, 26.273145], [2.894991, 2.895003, 34.195922], [2.894991, 2.895003, 42.118699], [1.447514, 1.447486, 28.253851], [1.447514, 1.447486, 36.176628], [1.447514, 1.447486, 44.099405], [4.342514, 1.447514, 28.253828], [4.342514, 1.447514, 36.176605], [4.342514, 1.447514, 44.099382], [1.447486, 4.342486, 28.253851], [1.447486, 4.342486, 36.176628], [1.447486, 4.342486, 44.099405], [4.342486, 4.342514, 28.253828], [4.342486, 4.342514, 36.176605], [4.342486, 4.342514, 44.099382], [5.789991, 5.789997, 22.311757], [5.789991, 5.789997, 30.234534], [5.789991, 5.789997, 38.157311], [5.789991, 5.789997, 46.080088], [2.895009, 2.894997, 30.234534], [2.895009, 2.894997, 38.157311], [2.895009, 2.894997, 46.080088], [0.0, 0.0, 24.292451], [0.0, 0.0, 32.215228], [0.0, 0.0, 40.138005], [2.895, 2.895, 24.292451], [2.895, 2.895, 32.215228], [2.895, 2.895, 40.138005], [2.895, 2.895, -0.0], [0.0, 0.0, 28.25384], [0.0, 0.0, 36.176617], [0.0, 0.0, 44.099394], [2.895, 2.895, 28.25384], [2.895, 2.895, 36.176617], [2.895, 2.895, 44.099394], [2.894994, 1.4e-05, 26.273145], [2.894994, 1.4e-05, 34.195922], [2.894994, 1.4e-05, 42.118699], [6e-06, 2.895014, 26.273145], [6e-06, 2.895014, 34.195922], [6e-06, 2.895014, 42.118699], [2.895006, 5.789986, 22.311757], [2.895006, 5.789986, 30.234534], [2.895006, 5.789986, 38.157311], [2.895006, 5.789986, 46.080088], [5.789994, 2.894986, 30.234534], [5.789994, 2.894986, 38.157311], [5.789994, 2.894986, 46.080088]]}, "structure_after_relaxing_A": {"symbols": ["O", "O", "O", "O", "O", "O", "O", "O", "O", "O", "O", "O", "O", "O", "O", "O", "O", "O", "O", "O", "O", "O", "O", "O", "O", "O", "O", "O", "O", "O", "O", "O", "O", "Zr", "Zr", "Zr", "Zr", "Zr", "Zr", "Zr", "Zr", "Zr", "Zr", "Zr", "Ca", "Ca", "Ca", "Pb", "Pb", "Pb", "Ca", "Ca", "Pb", "Pb", "Pb", "O", "O", "O", "O", "O", "O", "O", "O", "O", "O", "O", "O", "O", "O", "O", "O", "O", "O", "O", "O", "O", "O", "O", "O", "O", "O", "O", "O", "O", "O", "O", "O", "O", "O", "O", "O", "O", "O", "O", "Nb", "Nb", "Nb", "Nb", "Nb", "Nb", "Nb", "Nb", "Nb", "Nb", "Nb", "Nb", "Nb", "K", "K", "K", "K", "K", "K", "K", "K", "K", "K", "K", "K", "K"], "cell": [[5.79, 0.0, 0.0], [0.0, 5.79, 0.0], [0.0, 0.0, 48.060782]], "positions": [[1.431904, 1.578317, 47.997436], [1.249757, 1.644238, 7.743069], [1.232549, 1.655829, 15.849709], [4.077831, 1.187567, 8.535985], [4.055421, 1.174056, 16.633621], [1.597163, 4.412581, 47.97643], [1.712169, 4.602433, 7.690748], [1.710602, 4.613607, 15.833866], [4.540243, 4.145762, 8.483663], [4.533885, 4.147711, 16.57667], [0.511134, 0.036673, 2.054276], [0.58068, 0.018772, 10.141708], [0.529012, 0.103022, 18.235542], [2.587256, 3.08225, 2.00294], [2.43808, 3.144284, 10.141708], [2.515364, 3.096291, 18.250404], [1.239114, 1.642279, 4.427113], [1.249757, 1.644238, 12.540346], [1.115167, 1.756156, 20.536046], [4.067867, 1.172549, 3.599959], [4.077831, 1.187567, 11.747431], [4.068119, 1.172049, 19.891602], [1.72083, 4.606887, 4.435676], [1.712169, 4.602433, 12.592668], [1.690831, 4.581856, 20.396211], [4.566, 4.106197, 3.753617], [4.540243, 4.145762, 11.799752], [4.589156, 4.077901, 20.167176], [5.196772, 5.791391, 6.09222], [5.20932, 5.771228, 14.198391], [3.352221, 2.628715, 6.080421], [3.35192, 2.645716, 14.198391], [3.159885, 2.86857, 22.409823], [-0.01963, -0.031449, 0.045992], [0.0, 0.0, 8.113366], [-0.029199, -0.003176, 16.206926], [2.895, 2.895, 8.113366], [2.897728, 2.892644, 16.217087], [-0.034339, -0.002048, 4.071976], [0.0, 0.0, 12.170049], [0.037066, -0.009832, 20.249415], [2.880333, 2.895404, 4.05993], [2.895, 2.895, 12.170049], [2.827756, 2.855591, 20.273064], [2.863488, 5.580002, 1.961043], [2.947974, 5.561045, 10.141708], [2.877421, 5.553201, 18.251708], [5.636779, 2.774469, 1.996325], [5.715147, 2.770035, 10.141708], [5.713551, 2.719455, 18.302653], [2.823648, 0.227809, 6.082882], [2.842026, 0.228955, 14.198391], [0.054569, 3.005926, 6.078064], [0.074853, 3.019965, 14.198391], [-0.14818, 3.046984, 22.26109], [1.48084, 1.483637, 24.284037], [1.447514, 1.447486, 32.215217], [1.479489, 1.4937, 40.133578], [4.39041, 1.43604, 24.395587], [4.342514, 1.447514, 32.215239], [4.310262, 1.487963, 40.14548], [4.215385, 1.409453, 0.338746], [1.484401, 4.307051, 24.280695], [1.447486, 4.342486, 32.215217], [1.421176, 4.376144, 40.130004], [4.379869, 4.381822, 24.405813], [4.342486, 4.342514, 32.215239], [4.372119, 4.385693, 40.151101], [4.371358, 4.278806, 0.313743], [0.107106, 0.00272, 26.319248], [9e-06, 3e-06, 34.195922], [0.064159, 0.04034, 42.106262], [2.929713, 2.891603, 26.298355], [2.894991, 2.895003, 34.195922], [2.90235, 2.930373, 42.124858], [1.482967, 1.484764, 28.288618], [1.447514, 1.447486, 36.176628], [1.495843, 1.498859, 44.128712], [4.375843, 1.415337, 28.265448], [4.342514, 1.447514, 36.176605], [4.369258, 1.430862, 44.055432], [1.483705, 4.307195, 28.286927], [1.447486, 4.342486, 36.176628], [1.492189, 4.315665, 44.134647], [4.37541, 4.379114, 28.263516], [4.342486, 4.342514, 36.176605], [4.380339, 4.378777, 44.054812], [5.705145, 5.730664, 22.39612], [5.822276, 5.790522, 30.245299], [5.789991, 5.789997, 38.157311], [5.748989, 5.814403, 46.03455], [2.936725, 2.895858, 30.244794], [2.895009, 2.894997, 38.157311], [3.046911, 2.905484, 46.098786], [-0.190555, 0.022905, 24.340812], [0.0, 0.0, 32.215228], [0.002406, -0.19017, 40.148223], [2.717046, 2.898886, 24.334741], [2.895, 2.895, 32.215228], [2.892238, 2.709273, 40.135721], [2.795785, 2.881378, -0.00414], [-0.195076, 0.00222, 28.268621], [0.0, 0.0, 36.176617], [-0.201107, 0.01057, 44.100796], [2.698254, 2.895446, 28.277107], [2.895, 2.895, 36.176617], [2.720111, 2.905112, 44.087029], [2.795337, 0.000953, 26.314618], [2.894994, 1.4e-05, 34.195922], [2.839966, -0.045028, 42.113761], [-0.093913, 2.904771, 26.325059], [6e-06, 2.895014, 34.195922], [-0.045404, 2.846773, 42.111933], [2.843362, 5.825227, 22.357134], [2.846594, 5.790192, 30.271575], [2.895006, 5.789986, 38.157311], [2.835584, 5.809738, 46.050206], [5.739398, 2.895672, 30.271154], [5.789994, 2.894986, 38.157311], [5.730383, 2.908192, 46.056159]]}}, "run_times": ["r²SCAN relaxation of a strained layer in the DFT code, 4 runs (20 atoms): 21 to 68 s each on 16 vCPUs (AMD EPYC, Intel Xeon).", "r²SCAN bands and permittivity of a strained layer in the DFT code, 2 runs (20 atoms): 28 to 218 s each on 16 vCPUs (AMD EPYC, Intel Xeon).", "r²SCAN, HSE06, dielectric-dependent hybrid and spin–orbit levels of a strained layer in the DFT code, 2 runs (20 atoms): 86 to 439 s each on 16 vCPUs (Intel Xeon).", "r²SCAN relaxation of the superlattice (120 atoms): 287 s on 16 vCPUs (AMD EPYC)."]}